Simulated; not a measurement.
{"formula": "NdScO3", "space_group": "Pnma", "property": "lattice thermal conductivity", "of": {"temperature_K": 600}, "method": {"name": "the phonons' Boltzmann equation with three-phonon, four-phonon and isotope scattering, and wave-like tunnelling between branches, on forces from r²SCAN", "program": "Our DFT code, phono3py 4.13 and FourPhonon 1.3, with our own scripts for the force constants", "known_error": "In our test of r²SCAN near 300 K on 7 crystals with such strongly damped phonons, it was typically a factor of 1.4 from the measured value, and mostly too low."}, "notes": ["The conductivity is a mean over directions, for the perfect lattice as it is at 0 K, whether or not that survives to this temperature.", "The force constants were fitted to the forces in 70 randomly displaced supercells, with Born charges found by perturbation theory in our DFT code with r²SCAN.", "The strongest bonds set the cubic forces' share, which says little of a loosely held atom.", "The carriers' medians are weighted by the heat that each mode carries, and that of the free path needn't be the product of the other two. These medians follow whichever modes still carry the heat, so more scattering can raise them.", "Branches are counted from the lowest at each wavevector.", "The phonons' mesh has 315 wavevectors, and a listed mode's share of the heat is that of all its equivalent wavevectors together. The modes nearest Γ also stand for the longer waves that the mesh misses, so their shares, and those of the lowest frequencies, depend on the mesh. The four-phonon rates are sampled at random, so the lifetime and share of a mode that is scattered mostly that way can be far off.", "Tunnelling between branches is in the conductivity, and is left out of the shares of the heat and of the medians.", "The 4f levels of Nd, which scatter phonons and hold heat in a real crystal, are left out.", "An element's sites are numbered in the order in which the structure lists them.", "Wavevectors q are in the reciprocal axes of the conventional cell.", "Our tests of these vibrations against measurement had no crystal with a partly filled 4f shell in the core.", "The remaining notes are on the crystal's structure and ground state.", "Nd is calculated as trivalent, with its 4f electrons held in the core, so their moment and levels are left out. Its PAW file is pslibrary's, regenerated with an added f projector that was set by agreement with VASP.", "The gap in r²SCAN is usually too narrow, but the 4f levels that are left out, above all Pr's and Tb's, can really lie inside a wide gap, and make the real one narrower still."], "caution": "Some of these results are doubtful; see the notes after them.", "values": {"conductivity_W_per_m_K": 2.7, "conductivity_by_axis_W_per_m_K": {"a": 2.6, "b": 2.6, "c": 2.9}, "isotopically_pure_conductivity_W_per_m_K": 2.7, "conductivity_in_100_nm_grains_W_per_m_K": 2.1, "conductivity_by_axis_within_one_100_nm_grain_W_per_m_K": {"a": 2.0, "b": 2.1, "c": 2.2}, "frequency_below_which_heat_is_carried_in_100_nm_grains_cm-1": {"50%": 69, "90%": 300}, "percent_of_heat_by_the_lowest_three_branches_in_100_nm_grains": 69, "lattice_thermal_diffusivity_mm2_per_s": 0.89, "isochoric_heat_capacity_MJ_per_m3_K": 3.01, "heat_carriers": {"median_free_path_nm": 31, "median_speed_km_per_s": 3.2, "median_lifetime_ps": 7.3, "percent_of_heat_capacity_that_carries_half_the_heat": 0.3}, "frequency_below_which_heat_is_carried_cm-1": {"50%": 59, "90%": 261}, "percent_of_heat_by_frequency_cm-1": {"0 to 50": 38, "50 to 100": 41, "100 to 150": 5, "150 to 200": 1, "200 to 250": 4, "250 to 300": 4, "300 to 350": 2, "350 to 400": 2, "over 400": 3}, "percent_of_heat_by_branch": {"1": 21, "2": 26, "3": 30, "4": 1, "5": 0, "6": 0, "7 to 60": 21}, "modes_that_carry_the_most_heat": [{"branch": 3, "at": "q = (0, 0, 1/9)", "equivalent_wavevectors": 2, "frequency_cm-1": 46, "speed_km_per_s": 6.6, "lifetime_ps": 25, "percent_of_heat": 7.9}, {"branch": 3, "at": "q = (1/7, 0, 0)", "equivalent_wavevectors": 2, "frequency_cm-1": 54, "speed_km_per_s": 5.9, "lifetime_ps": 14, "percent_of_heat": 4.7}, {"branch": 3, "at": "q = (0, 1/5, 1/9)", "equivalent_wavevectors": 4, "frequency_cm-1": 69, "speed_km_per_s": 5.6, "lifetime_ps": 9.1, "percent_of_heat": 4.4}, {"branch": 3, "at": "q = (1/7, 0, 1/9)", "equivalent_wavevectors": 4, "frequency_cm-1": 70, "speed_km_per_s": 5.9, "lifetime_ps": 6.1, "percent_of_heat": 3.3}, {"branch": 2, "at": "q = (1/7, 1/5, 1/9)", "equivalent_wavevectors": 8, "frequency_cm-1": 48, "speed_km_per_s": 3.2, "lifetime_ps": 11, "percent_of_heat": 3.2}, {"branch": 3, "at": "q = (0, 1/5, 0)", "equivalent_wavevectors": 2, "frequency_cm-1": 53, "speed_km_per_s": 5.7, "lifetime_ps": 9.9, "percent_of_heat": 3.1}, {"branch": 2, "at": "q = (0, 0, 1/9)", "equivalent_wavevectors": 2, "frequency_cm-1": 25, "speed_km_per_s": 3.7, "lifetime_ps": 30, "percent_of_heat": 2.9}, {"branch": 2, "at": "q = (1/7, 0, 0)", "equivalent_wavevectors": 2, "frequency_cm-1": 34, "speed_km_per_s": 4.0, "lifetime_ps": 19, "percent_of_heat": 2.9}], "heat_capacity_weighted_anharmonic_linewidth_percent_of_frequency": 5.5, "cubic_forces_at_classical_thermal_displacements_percent_of_harmonic": 20, "four_phonon_percent_of_heat_carrying_phonons_scattering": 16, "tunnelling_percent_of_conductivity": 22}, "structure": {"cell": {"a": 5.8, "b": 8.019, "c": 5.578}, "sites": [["Nd", "4c", 0.0565, 0.25, 0.4844], ["Sc", "4a", 0, 0, 0], ["O", "4c", 0.4603, 0.25, 0.6081], ["O", "8d", 0.2001, 0.5571, 0.699]], "relaxed_in": "r²SCAN", "starting_structure": "a measured one from the Crystallography Open Database"}, "ground_state": {"method": "r²SCAN", "program": "our DFT code", "energy_above_hull_meV_per_atom": 0, "magnetic_order_without_4f_moments": "none"}, "notes_on_the_results": {"notes": ["The conductivity would be 17% higher without four-phonon scattering, and unchanged in the relaxation-time approximation.", "Our own correction for the longest sound waves, which phono3py's mesh samples poorly, gives 16% of the conductivity.", "The grains' walls are taken to scatter every phonon. The conductivity in grains includes 0.59 W/(m K) of tunnelling, which was calculated again with the walls' scattering added to the modes' widths. The values by axis within one grain include tunnelling.", "Tunnelling isn't calculated again for the mean values without four-phonon scattering and with one isotope of each element, but is held at 0.59 W/(m K).", "By the fitted force constants, the lowest optical mode at Γ is 92 cm⁻¹, moving the atoms mostly along b, with 82% of its kinetic energy on Nd and 13% on O (12% on O2); and the lowest mode of the waves that double the cell, at q = (0, 1/2, 0), is 72 cm⁻¹, moving the atoms mostly along c, with 70% of its kinetic energy on Nd, 16% on O (12% on O2) and 14% on Sc. A mode can be low because its atoms are heavy, so these shares needn't show which atom is held most loosely.", "At 600 K its phonons are strongly damped. Heat then also shifts their frequencies, which is left out, and can change the value by a third or more.", "A separate calculation of its harmonic spectrum, by frozen waves, found no imaginary mode at its own wavevectors."]}, "run_times": {"this_property": ["Drawing of randomly displaced supercells: 2 s on 4 vCPUs (AMD EPYC).", "Our DFT code, r²SCAN single point, 74 runs: from 9 s (60 atoms, 2×2×2 k-mesh) to 43 s (80 atoms, 2×2×2 k-mesh) on 16 vCPUs (AMD EPYC), summing to 21 min.", "Our DFT code, r²SCAN DFPT permittivity and Born charges with their ground state (20 atoms, 36 k-points, 144-point k-mesh for the field's response in a reduced basis): 2.1 min on 16 vCPUs (AMD EPYC).", "phono3py and FourPhonon, phonon Boltzmann transport with three-phonon scattering and randomly sampled four-phonon processes, after a fit of force constants to given forces (20 atoms, 315 three-phonon q-points): 3.9 min on 16 vCPUs (AMD EPYC).", "Together these used 7.1 vCPU-hours."]}}